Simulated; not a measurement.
{"material": "amorphous SiO₂/largely crystalline HfO₂ with an oxide layer of 50% Nb and 50% Tm", "family": "dipole layers between amorphous silica and largely crystalline hafnia", "design": {"dopant": "Tm", "codopant": "Nb", "share": 50}, "added_cations_1e14_per_cm2": {"Nb": 3.63, "Tm": 3.63}, "method": "Learned potentials made this structure. NEP89 quenched the two films, and PET-MAD relaxed them, and then, with every mass set to 25 u, melted the middle of the stack at 5000 K, held it at 3200 K for 4.5 ps, cooled it to 1400 K in 9 ps and then to 100 K, and relaxed it. r²SCAN in our DFT code at 500 eV (PAW, Γ point, dipole correction) then relaxed it for up to 12 steps, towards 0.12 eV/Å. Atoms tagged 0 stayed where the potentials put them, and those tagged 2 moved as one body. The undoped stacks' and crystalline oxides' values were calculated beforehand in our DFT code, with the same PAW files. A threshold shift is the vacuum step of a blank, which is the same stack with a layer of HfO₂, less this stack's. The learned potential is poor for open 4f shells, so it melted Lu in place of Tm, and only the DFT relaxation tells the two apart. There Tm is trivalent, with its 4f electrons held in the core, so their levels are left out of the gap.", "check_against_measurements": "This method missed its check: for six elements, differences between mean shifts were 0.32 V off, where 0.25 was allowed and predicting no change gives 0.44. That supports a large change's direction, and not its size. The other quantities are unchecked. No measured shift was compared for Nb. No measured shift was compared for Tm.", "limits": "There is no silicon channel, gate metal or fixed charge, and the layer was put at the interface by hand. The potentials have no explicit long-range electrostatics. PET-MAD's energies favour large dipoles more than r²SCAN's do, so it probably exaggerates differences between layers. The slab's free faces can set its gap. The melt's height is fixed by an assumed volume for each oxide, which the added thickness mostly repeats.", "note": "This is one small glass. Its step scatters from glass to glass by 0.6 to 1.2 V, depending on the layer, so only the mean of many is a prediction. A state's shares are as our DFT code divides it among the atoms, and another division would give other shares.", "caution": "Some of these results are doubtful; see the notes after them.", "zero_of_the_shifts": "The blank only adds HfO₂ to HfO₂, which should shift nothing, yet its vacuum step lies 0.26 ± 0.05 V from that of the stack with no layer, for an unknown cause. So the zero of these shifts is unsure by about that much, and those from the blank were mostly more negative than the measured ones. This layer's mean shift is negative from the blank and positive from the stack with no layer, so the calculation doesn't show which way it moves a threshold.", "threshold_shift_of_all_cells_V": {"mean": -0.153, "standard_error": 0.073, "cells": 128, "mean_from_the_stack_with_no_layer": 0.112}, "r2SCAN": {"vacuum_step_hafnia_less_silica_eV": -2.279, "slab_gap_eV": 2.933, "highest_filled_state_shares": {"O": 0.95, "Si": 0.01, "Hf": 0.03, "Nb": 0.0, "Tm": 0.01}, "lowest_empty_state_shares": {"O": 0.31, "Si": 0.0, "Hf": 0.06, "Nb": 0.62, "Tm": 0.0}, "threshold_shift_V": 0.989, "largest_force_left_eV_per_angstrom": 0.078, "dopants": {"Nb": {"effective_coordination_number": 4.38, "oxygen_bond_angstrom": 1.911, "share_of_its_oxygens_on_Si": 0.06, "share_of_its_oxygens_on_Hf": 0.82}, "Tm": {"effective_coordination_number": 4.26, "oxygen_bond_angstrom": 2.14, "share_of_its_oxygens_on_Si": 0.5, "share_of_its_oxygens_on_Hf": 0.43}}, "Si_O_Si_bridges": 44, "oxygens_on_one_Si": 8, "O_O_bonds": 0}, "structure_from_the_learned_potentials": {"cell_angstrom": [10.5, 10.5, 29.0], "elements": "O O O Si O Si Si Si Si O O O Si O O Si O O Si O Si O O Si O Si O Si O Si O O O O O Si O O Si O Si O O O O O O Si O O O O O O O Si O Si Si Si Si O Si O O O O O Si O O O O Hf O Hf Hf O O O O O O O O O Hf Hf O O O Hf O Hf O O O O Hf O Hf O O O Hf O Hf Hf O O O O Hf Hf Hf O Hf Hf O Hf O O O Hf Hf Hf O O O Hf O Hf O O O O O O O O Hf O O O O Nb O O Tm O O O Tm O O O Nb O Nb O O O O Tm O O Nb Tm", "tags": "101001111001011111000011000010001111110101010010000100011110101101010100221221221222211121211122222122112111212212211112111122121221112121111222111111111111111111111111", "positions_angstrom": [[2.178, 4.585, 10.256], [8.64, 5.703, 7.341], [1.835, 9.696, 8.92], [5.654, 4.928, 6.532], [6.681, 10.021, 8.641], [6.038, 1.024, 8.946], [0.877, 5.428, 12.892], [3.427, 5.178, 11.06], [1.246, 4.561, 8.963], [6.353, 4.644, 7.978], [8.553, 8.902, 7.223], [1.348, 2.577, 11.971], [1.719, 0.686, 8.322], [5.386, 10.131, 11.769], [8.616, 6.65, 11.612], [9.488, 10.32, 10.989], [4.539, 0.799, 9.608], [9.701, 1.42, 11.114], [2.967, 1.622, 5.753], [2.766, 3.223, 5.442], [8.082, 9.222, 8.721], [2.188, 3.916, 7.811], [7.73, 7.949, 9.645], [0.512, 2.35, 10.643], [8.873, 7.211, 5.194], [7.969, 4.474, 8.188], [9.904, 9.843, 5.182], [2.728, 4.519, 6.396], [10.322, 4.84, 11.797], [0.227, 0.651, 5.723], [0.451, 7.987, 6.564], [4.494, 1.259, 5.26], [7.764, 4.16, 12.196], [9.279, 10.055, 9.411], [8.354, 4.737, 9.739], [3.275, 7.547, 9.311], [1.484, 1.483, 9.67], [6.336, 7.768, 12.018], [8.563, 2.838, 5.8], [2.016, 7.764, 10.403], [8.208, 5.837, 5.771], [6.787, 1.944, 10.01], [2.876, 1.287, 7.347], [4.027, 1.697, 16.495], [8.455, 3.114, 7.414], [5.592, 3.574, 5.666], [4.552, 4.191, 11.564], [9.53, 8.482, 6.01], [0.432, 0.506, 7.339], [6.58, 5.996, 5.723], [1.726, 0.815, 5.061], [1.23, 1.299, 15.219], [4.114, 5.325, 6.657], [0.811, 6.047, 8.35], [7.326, 1.817, 5.385], [7.75, 7.937, 11.271], [4.331, 8.734, 9.624], [4.307, 10.052, 10.576], [1.68, 9.347, 10.479], [1.43, 6.865, 7.098], [5.461, 8.874, 12.838], [1.761, 5.754, 5.947], [8.738, 5.059, 11.321], [0.114, 3.518, 9.516], [8.563, 4.352, 5.115], [2.53, 5.764, 12.415], [5.712, 1.647, 7.499], [3.999, 6.244, 9.945], [5.797, 2.002, 5.928], [8.372, 9.415, 11.764], [2.737, 7.598, 7.728], [9.898, 2.016, 5.419], [8.21, 3.093, 22.125], [9.684, 10.092, 23.51], [6.367, 9.393, 14.086], [9.685, 3.092, 23.51], [1.846, 8.342, 22.407], [3.702, 5.869, 19.529], [0.48, 4.84, 23.878], [2.959, 6.592, 22.122], [9.776, 8.623, 19.428], [5.68, 6.594, 21.928], [8.538, 1.344, 23.939], [3.287, 4.842, 23.936], [8.208, 6.596, 22.126], [6.262, 4.17, 15.761], [5.498, 2.955, 19.847], [0.191, 0.018, 16.127], [0.479, 8.343, 23.881], [6.987, 8.251, 20.272], [5.679, 10.093, 21.929], [5.782, 10.029, 19.834], [6.031, 1.978, 13.783], [0.406, 6.825, 19.755], [0.433, 3.092, 21.922], [5.728, 1.342, 23.885], [2.962, 3.093, 22.122], [8.539, 8.345, 23.939], [4.433, 3.091, 23.512], [9.372, 8.497, 16.831], [7.097, 1.344, 22.414], [3.286, 1.343, 23.935], [8.215, 7.158, 14.751], [8.919, 6.29, 19.371], [7.098, 4.844, 22.412], [5.247, 6.398, 14.729], [5.35, 6.774, 19.814], [0.584, 10.127, 19.757], [0.43, 10.091, 21.923], [6.593, 4.833, 20.246], [0.431, 6.593, 21.923], [8.54, 4.845, 23.938], [8.087, 8.147, 18.392], [7.095, 8.344, 22.415], [1.849, 4.841, 22.407], [1.778, 1.35, 20.263], [2.511, 4.874, 18.322], [2.944, 1.563, 18.109], [6.512, 6.365, 18.124], [4.43, 10.092, 23.513], [1.63, 8.344, 20.307], [4.526, 0.992, 19.291], [1.183, 4.838, 20.174], [6.75, 6.19, 15.913], [1.847, 1.343, 22.406], [9.684, 6.593, 23.51], [6.807, 8.286, 16.654], [5.728, 4.842, 23.882], [9.398, 1.333, 17.147], [4.431, 6.591, 23.512], [5.683, 3.092, 21.928], [3.547, 5.436, 14.777], [9.709, 1.099, 19.734], [3.47, 4.992, 16.659], [3.286, 8.342, 23.934], [1.443, 3.025, 18.121], [0.479, 1.344, 23.878], [6.866, 1.438, 20.253], [1.01, 6.334, 17.895], [9.123, 3.456, 18.969], [0.343, 2.82, 19.809], [2.958, 10.093, 22.123], [8.208, 10.094, 22.126], [5.727, 8.342, 23.888], [8.488, 5.342, 16.846], [7.906, 1.496, 18.109], [6.74, 3.228, 18.298], [0.393, 9.566, 11.417], [0.234, 7.013, 15.769], [0.887, 8.958, 15.125], [0.33, 6.838, 13.447], [6.796, 1.417, 16.604], [2.033, 2.578, 13.884], [4.008, 8.406, 13.209], [1.433, 0.048, 17.926], [2.297, 6.898, 15.103], [7.954, 4.852, 18.552], [3.768, 3.312, 18.98], [5.49, 2.527, 15.419], [1.224, 4.488, 14.184], [2.842, 10.106, 11.323], [8.993, 10.334, 14.932], [4.606, 8.553, 19.356], [1.977, 8.246, 13.495], [3.904, 3.407, 14.426], [7.405, 10.12, 18.517], [7.83, 8.953, 15.173], [6.211, 2.911, 11.805]]}, "structure_after_r2SCAN": {"cell_angstrom": [10.5, 10.5, 29.0], "elements": "O O O Si O Si Si Si Si O O O Si O O Si O O Si O Si O O Si O Si O Si O Si O O O O O Si O O Si O Si O O O O O O Si O O O O O O O Si O Si Si Si Si O Si O O O O O Si O O O O Hf O Hf Hf O O O O O O O O O Hf Hf O O O Hf O Hf O O O O Hf O Hf O O O Hf O Hf Hf O O O O Hf Hf Hf O Hf Hf O Hf O O O Hf Hf Hf O O O Hf O Hf O O O O O O O O Hf O O O O Nb O O Tm O O O Tm O O O Nb O Nb O O O O Tm O O Nb Tm", "tags": "101001111001011111000011000010001111110101010010000100011110101101010100221221221222211121211122222122112111212212211112111122121221112121111222111111111111111111111111", "positions_angstrom": [[2.185, 4.594, 10.232], [8.64, 5.703, 7.341], [1.884, 9.694, 8.9], [5.654, 4.928, 6.532], [6.681, 10.021, 8.641], [6.067, 1.026, 8.929], [0.966, 5.358, 12.845], [3.475, 5.149, 10.984], [1.242, 4.558, 8.95], [6.353, 4.644, 7.978], [8.553, 8.902, 7.223], [1.392, 2.582, 11.937], [1.719, 0.686, 8.322], [5.494, 10.082, 11.716], [8.76, 6.65, 11.552], [9.522, 10.323, 10.98], [4.585, 0.819, 9.637], [9.711, 1.425, 11.127], [2.967, 1.622, 5.753], [2.766, 3.223, 5.442], [8.082, 9.222, 8.721], [2.188, 3.916, 7.811], [7.75, 7.937, 9.629], [0.518, 2.347, 10.637], [8.873, 7.211, 5.194], [7.969, 4.474, 8.188], [9.904, 9.843, 5.182], [2.728, 4.519, 6.396], [10.381, 4.779, 11.775], [0.227, 0.651, 5.723], [0.451, 7.987, 6.564], [4.494, 1.259, 5.26], [7.809, 4.202, 12.205], [9.277, 10.063, 9.41], [8.37, 4.717, 9.739], [3.309, 7.544, 9.288], [1.481, 1.45, 9.686], [6.439, 7.705, 12.009], [8.563, 2.838, 5.8], [2.075, 7.777, 10.42], [8.208, 5.837, 5.771], [6.877, 1.946, 9.943], [2.876, 1.287, 7.347], [4.203, 1.732, 16.341], [8.455, 3.114, 7.414], [5.592, 3.574, 5.666], [4.597, 4.148, 11.458], [9.53, 8.482, 6.01], [0.432, 0.506, 7.339], [6.58, 5.996, 5.723], [1.726, 0.815, 5.061], [1.494, 1.227, 15.133], [4.114, 5.325, 6.657], [0.811, 6.047, 8.35], [7.326, 1.817, 5.385], [7.838, 7.905, 11.246], [4.371, 8.728, 9.591], [4.38, 10.033, 10.558], [1.736, 9.366, 10.457], [1.43, 6.865, 7.098], [5.598, 8.848, 12.807], [1.761, 5.754, 5.947], [8.805, 5.05, 11.304], [0.123, 3.501, 9.5], [8.563, 4.352, 5.115], [2.628, 5.727, 12.368], [5.712, 1.647, 7.499], [4.035, 6.233, 9.892], [5.797, 2.002, 5.928], [8.45, 9.373, 11.766], [2.737, 7.598, 7.728], [9.898, 2.016, 5.419], [8.384, 3.101, 21.96], [9.858, 10.1, 23.344], [6.521, 9.41, 14.02], [9.859, 3.1, 23.344], [2.02, 8.35, 22.241], [3.932, 5.828, 19.389], [0.653, 4.848, 23.712], [3.133, 6.6, 21.956], [9.992, 8.626, 19.243], [5.854, 6.602, 21.762], [8.712, 1.351, 23.773], [3.461, 4.85, 23.77], [8.382, 6.603, 21.96], [6.503, 4.171, 15.585], [5.699, 2.966, 19.672], [0.394, -0.043, 15.978], [0.653, 8.35, 23.715], [7.188, 8.249, 20.109], [5.853, 10.1, 21.763], [5.973, 10.028, 19.656], [6.191, 1.9, 13.694], [0.6, 6.823, 19.592], [0.607, 3.099, 21.756], [5.902, 1.35, 23.719], [3.136, 3.1, 21.956], [8.713, 8.352, 23.773], [4.607, 3.099, 23.346], [9.568, 8.503, 16.666], [7.271, 1.351, 22.248], [3.46, 1.351, 23.77], [8.379, 7.185, 14.556], [9.125, 6.286, 19.204], [7.272, 4.851, 22.246], [5.445, 6.425, 14.608], [5.56, 6.761, 19.642], [0.784, 10.125, 19.597], [0.604, 10.099, 21.757], [6.807, 4.828, 20.091], [0.605, 6.6, 21.758], [8.714, 4.853, 23.772], [8.292, 8.156, 18.232], [7.269, 8.351, 22.25], [2.022, 4.848, 22.241], [1.964, 1.358, 20.104], [2.721, 4.86, 18.172], [3.125, 1.551, 17.944], [6.695, 6.321, 17.942], [4.604, 10.1, 23.347], [1.824, 8.345, 20.152], [4.729, 0.977, 19.098], [1.391, 4.837, 20.03], [6.969, 6.194, 15.73], [2.021, 1.35, 22.24], [9.858, 6.6, 23.344], [7.025, 8.271, 16.521], [5.902, 4.849, 23.717], [9.597, 1.32, 16.978], [4.605, 6.599, 23.347], [5.857, 3.099, 21.762], [3.755, 5.456, 14.644], [9.91, 1.097, 19.566], [3.694, 4.969, 16.522], [3.46, 8.35, 23.768], [1.628, 3.028, 17.959], [0.653, 1.351, 23.712], [7.049, 1.447, 20.101], [1.228, 6.318, 17.758], [9.312, 3.446, 18.789], [0.53, 2.83, 19.637], [3.132, 10.1, 21.957], [8.381, 10.101, 21.96], [5.901, 8.35, 23.722], [8.736, 5.367, 16.679], [8.12, 1.496, 17.948], [6.928, 3.246, 18.118], [0.449, 9.599, 11.382], [0.41, 6.948, 15.634], [1.069, 8.905, 14.984], [0.441, 6.781, 13.372], [6.984, 1.405, 16.475], [2.233, 2.56, 13.796], [4.153, 8.382, 13.2], [1.632, 0.02, 17.78], [2.462, 6.862, 14.972], [8.148, 4.857, 18.363], [3.944, 3.281, 18.847], [5.682, 2.538, 15.294], [1.33, 4.442, 14.143], [2.919, 10.076, 11.325], [9.214, 10.337, 14.757], [4.811, 8.538, 19.209], [2.11, 8.192, 13.313], [4.127, 3.448, 14.268], [7.618, 10.118, 18.376], [8.036, 8.971, 15.032], [6.289, 2.902, 11.735]]}, "notes_on_the_results": {"known_limit": "Where our DFT code holds a lanthanide's 4f shell in the core, it uses pslibrary's PAW files with an added f projector. That projector was set by agreement with VASP, so a repeat in VASP isn't wholly independent. "}, "run_times": ["melt and quench of 2 cells with the learned potential PET-MAD, 64 runs (168 atoms): 2,195 to 6,364 s each on 4 vCPUs (AMD EPYC, Intel Xeon).", "r²SCAN relaxation in our DFT code, 128 runs (168 atoms): 156 to 834 s each on 16 vCPUs (AMD EPYC, Intel Xeon).", "HSE06 single point in our DFT code, 4 runs (168 atoms): 662 to 961 s each on 16 vCPUs (AMD EPYC)."]}